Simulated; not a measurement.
{"formula": "CaSnO3", "space_group": "Pnma", "property": "the elastic constants, and the bulk, shear and Young's moduli", "method": {"name": "small strains, starting from the crystal as relaxed in BLYP", "program": "our DFT code", "run_in": "BLYP", "as_run": ["Our DFT code strained the relaxed crystal, in BLYP."], "in_general": "The cell is strained slightly along each independent direction, its atoms are relaxed, and the elastic constants are read from the stresses, in the ground state's own method and magnetic order. The moduli are Hill's means for a dense polycrystal at 0 K. They say how a perfect crystal gives at first, and nothing of when it yields or breaks. Our DFT code, VASP or ABINIT gives the forces and stresses, and our own scripts fit the constants to them. Outside our DFT code they also relax the atoms, and they correct VASP's stress for its cutoff."}, "notes": ["Our DFT code strained the relaxed crystal, in BLYP."], "structure": {"cell": {"a": 5.8, "b": 8.076, "c": 5.627}, "sites": [["Ca", "4c", 0.0531, 0.25, 0.4857], ["Sn", "4a", 0, 0, 0], ["O", "4c", 0.4558, 0.25, 0.609], ["O", "8d", 0.2006, 0.5575, 0.6969]], "relaxed_in": "BLYP", "starting_structure": "a measured one from the Crystallography Open Database"}, "values": {"bulk_modulus_in_GPa": 133, "shear_modulus_in_GPa": 74, "Young's_modulus_in_GPa": 187}, "notes_on_the_results": {"notes": ["Elastic constants in GPa (atoms relaxed under strains of about 1%, x along a and y in the plane of a and b): C₁₁ = 251, C₁₂ = 80.4, C₁₃ = 89.8, C₂₂ = 223, C₂₃ = 79.1, C₃₃ = 225, C₄₄ = 66.1, C₅₅ = 72.1, C₆₆ = 82.2.", "A polycrystal, by Hill's mean: bulk modulus 133 GPa, shear modulus 73.8 GPa, Young's modulus 187 GPa, Poisson's ratio 0.27."]}, "run_times": {"this_calculation": ["Our DFT code, BLYP relaxation in a fixed cell for the elastic constants, 6 runs (20 atoms, 72 k-points): from 7 s to 24 s (both of those: 4 steps) on 16 vCPUs, summing to 73 s.", "Our DFT code, BLYP relaxation in a fixed cell for the elastic constants (20 atoms, 72 k-points, 1 step): 17 s on 4 vCPUs (Intel Xeon).", "Together these used 21 vCPU-minutes."]}}